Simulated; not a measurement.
{"formula": "In3AsS3", "space_group": "Cm", "property": "dielectric response", "method": {"name": "r²SCAN perturbation theory for the field, and r²SCAN+rVV10 finite displacements for the vibrations, at 0 K", "program": "dft", "known_error": "In our tests against measurements, in r²SCAN, electronic permittivities of main-group and closed-shell compounds were typically 4% too high (65 crystals), and static ones under 20 were 4% off (85, mostly measured at room temperature)."}, "notes": ["In our tests on crystals that have gaps under 1.5 eV and no Pb or Bi, the electronic permittivity was up to 40% off.", "The indices and the reflectance, at normal incidence, hold well below the gap and above the vibrations, and the polarisability is by Clausius and Mossotti's relation. A single permittivity is a mean over directions, and the single index and the reflectance follow from the mean electronic permittivity. The principal indices are listed lowest first, and the birefringence is their spread.", "Tensors have x along a and y in the plane of a and b, and a Born tensor is that of the atom at its site's listed position, with a row for each direction of the field. An element's sites are numbered in the structure's order.", "The listed frequencies are harmonic, at Γ and transverse, with each degenerate set given once. Stability away from Γ wasn't calculated.", "The static permittivity is for a cell that keeps its shape, so it leaves out any part from a piezoelectric strain."], "caution": "Some of these results are doubtful; see the notes after them.", "structure": {"cell": {"a": 13.635, "b": 4.058, "c": 7.06, "beta": 101.59}, "sites": [["In", "2a", 0, 0, 0], ["In", "2a", 0.2192, 0, 0.7627], ["In", "2a", 0.4801, 0, 0.4857], ["As", "2a", 0.4142, 0, 0.8036], ["S", "2a", 0.1797, 0, 0.0798], ["S", "2a", 0.6669, 0, 0.5459], ["S", "2a", 0.917, 0, 0.2902]], "relaxed_in": "r²SCAN+rVV10", "starting_structure": "a calculated one, made by putting other elements into a structure from the Materials Project or the Crystallography Open Database and relaxing it with the learned potential PET-OMat"}, "values": {"static_permittivity": 13.2, "electronic_permittivity": 6.64, "ionic_permittivity": 6.52, "refractive_index": 2.58, "principal_refractive_indices": [2.503, 2.576, 2.65], "birefringence": 0.147, "reflectance_below_the_gap": 0.194, "electronic_polarisability_Å3_per_formula_unit": 29.8, "static_permittivity_tensor": [[9.95, 0, -0.38], [0, 20.2, 0], [-0.38, 0, 9.33]], "electronic_permittivity_tensor": [[6.58, 0, -0.13], [0, 7.02, 0], [-0.13, 0, 6.32]], "born_charges_e": [{"site": "In1", "mean": 2.64, "tensor": [[2.33, 0, 0.57], [0, 2.9, 0], [-0.61, 0, 2.7]]}, {"site": "In2", "mean": 2.73, "tensor": [[3.39, 0, -0.21], [0, 2.86, 0], [-0.03, 0, 1.93]]}, {"site": "In3", "mean": 2.74, "tensor": [[2.45, 0, -0.65], [0, 2.85, 0], [0.32, 0, 2.92]]}, {"site": "As", "mean": -1.86, "tensor": [[-1.77, 0, -0.01], [0, -2.11, 0], [0.05, 0, -1.72]]}, {"site": "S1", "mean": -1.79, "tensor": [[-2.8, 0, 0.3], [0, -1.07, 0], [0.29, 0, -1.49]]}, {"site": "S2", "mean": -2.14, "tensor": [[-2.48, 0, -0.45], [0, -2.62, 0], [-0.59, 0, -1.34]]}, {"site": "S3", "mean": -2.31, "tensor": [[-1.11, 0, 0.47], [0, -2.82, 0], [0.58, 0, -3.0]]}], "infrared_active_frequencies_cm-1": [30, 52, 56, 62, 74, 104, 147, 209, 216, 229, 232, 242, 243, 281, 287, 298, 328, 344], "permittivity_that_each_adds": [2.35, 0.25, 0.96, 0.05, 0.02, 0.31, 0.1, 0.07, 0.37, 0.18, 0.3, 0.44, 0.04, 0.23, 0.37, 0.26, 0.02, 0.22], "other_optical_frequencies_cm-1": [], "highest_polar_longitudinal_frequency_cm-1": 367}, "ground_state": {"method": "r²SCAN+rVV10", "program": "dft", "energy_above_hull_meV_per_atom": 73, "magnetic_order": "none"}, "notes_on_the_results": {"notes": ["The least direct gap is only 0.81 eV in r²SCAN, whose gaps are usually too narrow, so the electronic permittivity and the figures that follow from it may be too large. In our tests r²SCAN's ε∞ was 7% above measurement in GaAs, but 29% in Cu₂O, whose band edge has d states.", "Of the 6.52 that the ions add to the mean permittivity, 2.35 comes from the vibration at 30 cm⁻¹ (kinetic energy 44% In, 43% S and 13% As) and 0.96 from that at 56 cm⁻¹ (58% S and 38% In). The polar vibrations' mean frequency, weighted by what each adds and taken over inverse squares, is 46 cm⁻¹.", "The lowest optical vibration's kinetic energy is 44% In, 43% S and 13% As, and the highest one's 83% S and 17% In.", "The remaining notes are on the crystal's structure and ground state.", "At its size, the gap in r²SCAN+rVV10 is typically 20 to 40% too narrow, by our tests, and can be under half the real one."]}, "run_times": {"this_property": ["r²SCAN+rVV10 finite-difference Γ-point phonons with their ground state, 2 runs (7 atoms): 93 s (128 k-points) and 3.3 min (432 k-points) on 16 vCPUs (AMD EPYC).", "r²SCAN DFPT permittivity and Born charges with their ground state (7 atoms, 128 k-points, further k-points of its own for the field's response): 1.7 min on 16 vCPUs (AMD EPYC).", "Together these used 1.7 vCPU-hours."]}}